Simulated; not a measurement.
{"formula": "Mn2Ni4GaAl", "space_group": "P4/mmm", "property": "surface energy and work function", "of": {"face": "(0 0 1)", "terminations": ["2 Ni, with MnAl at 1.55 Å beneath it as cut", "MnGa, with 2 Ni at 1.57 Å beneath it as cut"]}, "method": {"name": "r²SCAN on a slab", "program": "dft", "known_error": "In our r²SCAN tests on four faces of Fe and Ni, work functions were 0.25 to 1.0 eV too low, and Fe's mean surface energy matched measurement; other magnets' are untested."}, "notes": ["The slab was started in the crystal's magnetic order, and no other was tried at the face.", "The surface stress is rough: in our test on one face of a metal, it went from 0.8 to 1.9 N/m with the mesh and the thickness.", "The moments are sizes, for each element's outermost atoms, however deep those lie. Each is within a sphere whose radius is about 0.4 of its atom's shortest bond, so a change in that bond at the face changes the value by that alone.", "The cut breaks 25.9 Mn–Ni (2.51 Å) and 25.9 Ni–Ga (2.51 Å) bonds per nm², for the two new faces together.", "The slab's two sides differ, so its energy and stress are their means, and any pair of numbers is in the order of the terminations.", "The slab is bare and stoichiometric. A learned potential (PET-OMat) chose its cut and starting positions, from which r²SCAN relaxed it, with its middle held. A reconstruction may have been missed, and no other thickness was tried.", "The remaining notes are on the crystal's structure and ground state.", "r²SCAN can give a metal moments that are too large, or that the real one lacks, and can choose the wrong order."], "values": {"mean_surface_energy_J_per_m2": 2.11, "work_function_eV": [4.43, 4.06], "mean_tensile_surface_stress_averaged_over_directions_N_per_m": 2.7, "outer_atoms_move_out_from_slab_middle_A": [{"Ni": -0.09}, {"Mn": 0.08, "Ga": -0.05}], "moment_within_spheres_of_topmost_atoms_μB": [{"Ni": 0.59, "Mn": 3.44}, {"Ni": 0.63, "Mn": 4.01}], "their_moment_within_spheres_in_the_crystal_μB": [{"Ni": 0.63, "Mn": 3.59}, {"Ni": 0.63, "Mn": 3.67}]}, "structure": {"cell": {"a": 3.927, "c": 6.223}, "sites": [["Mn", "1a", 0, 0, 0], ["Mn", "1d", 0.5, 0.5, 0.5], ["Ni", "4i", 0, 0.5, 0.2485], ["Ga", "1b", 0, 0, 0.5], ["Al", "1c", 0.5, 0.5, 0]], "relaxed_in": "r²SCAN", "starting_structure": "a calculated one from the Open Quantum Materials Database", "slab": {"atoms": 16, "thickness_A": 12.4, "surface_cell": {"a": 3.93, "b": 3.93, "gamma": 90.0}}}, "ground_state": {"method": "r²SCAN", "program": "dft", "energy_above_hull_meV_per_atom": 0, "magnetic_order": "ferromagnetic"}, "notes_on_the_results": {"notes": ["Another cut of this face gives 2.18 J/m²."]}, "run_times": {"this_property": ["The learned potential PET-OMat, first guess at the structure, which DFT may not use (8 atoms): 10 s on 4 vCPUs (AMD EPYC).", "The learned potential PET-OMat, screening and relaxations of candidate slabs, 3 runs (at most 96 atoms): from 19 s (1 face) to 2.9 min (13 faces) on 16 vCPUs, summing to 3.6 min.", "r²SCAN relaxation in a fixed cell, 4 runs (spin-polarised, cell with vacuum): from 34 s (16 atoms, 100 k-points, 4 steps) to 97 s (48 atoms, 35 k-points, 4 steps) on 16 vCPUs, summing to 4.1 min.", "r²SCAN single point, 8 runs (spin-polarised): from 12 s (8 atoms, 2,156 k-points) to 2.0 min (48 atoms, 70 k-points, cell with vacuum) on 16 vCPUs (AMD EPYC), summing to 7.0 min.", "Together these used 3.9 vCPU-hours.", "These runs were for 4 cuts of its faces together."]}}